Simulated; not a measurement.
{"material": "amorphous SiO₂/largely crystalline HfO₂ with an oxide layer of 50% Mg and 50% Th", "family": "dipole layers between amorphous silica and largely crystalline hafnia", "design": {"dopant": "Th", "codopant": "Mg", "share": 50}, "added_cations_1e14_per_cm2": {"Mg": 3.63, "Th": 3.63}, "method": "Learned potentials made this structure. NEP89 quenched the two films, and PET-MAD relaxed them, and then, with every mass set to 25 u, melted the middle of the stack at 5000 K, held it at 3200 K for 4.5 ps, cooled it to 1400 K in 9 ps and then to 100 K, and relaxed it. r²SCAN at 500 eV (PAW, Γ point, dipole correction) then relaxed it for up to 12 steps, towards 0.12 eV/Å. Atoms tagged 0 stayed where the potentials put them, and those tagged 2 moved as one body. The undoped stacks' and crystalline oxides' values were calculated beforehand in the DFT code, with the same PAW files. A threshold shift is the vacuum step of a blank, which is the same stack with a layer of HfO₂, less this stack's.", "check_against_measurements": "This method missed its check: for six elements, differences between mean shifts were 0.32 V off, where 0.25 was allowed and predicting no change gives 0.44. That supports a large change's direction, and not its size. The other quantities are unchecked. No measured shift was compared for Th.", "limits": "There is no silicon channel, gate metal or fixed charge, and the layer was put at the interface by hand. The potentials have no explicit long-range electrostatics. PET-MAD's energies favour large dipoles more than r²SCAN's do, so it probably exaggerates differences between layers. The slab's free faces can set its gap. The melt's height is fixed by an assumed volume for each oxide, which the added thickness mostly repeats.", "note": "This is one small glass. Its step scatters from glass to glass by 0.6 to 1.2 V, depending on the layer, so only the mean of many is a prediction. A state's shares are as the DFT code divides it among the atoms, and another division would give other shares.", "zero_of_the_shifts": "The blank only adds HfO₂ to HfO₂, which should shift nothing, yet its vacuum step lies 0.26 ± 0.05 V from that of the stack with no layer, for an unknown cause. So the zero of these shifts is unsure by about that much, and those from the blank were mostly more negative than the measured ones.", "threshold_shift_of_all_cells_V": {"mean": -0.279, "standard_error": 0.066, "cells": 128, "mean_from_the_stack_with_no_layer": -0.014}, "r2SCAN": {"vacuum_step_hafnia_less_silica_eV": -0.994, "slab_gap_eV": 4.185, "highest_filled_state_shares": {"Si": 0.04, "O": 0.95, "Hf": 0.0, "Mg": 0.02, "Th": 0.0}, "lowest_empty_state_shares": {"Si": 0.0, "O": 0.45, "Hf": 0.54, "Mg": 0.0, "Th": 0.0}, "threshold_shift_V": -0.546, "largest_force_left_eV_per_angstrom": 0.091, "dopants": {"Mg": {"effective_coordination_number": 3.9, "oxygen_bond_angstrom": 1.965, "share_of_its_oxygens_on_Si": 0.69, "share_of_its_oxygens_on_Hf": 0.38}, "Th": {"effective_coordination_number": 5.51, "oxygen_bond_angstrom": 2.325, "share_of_its_oxygens_on_Si": 0.35, "share_of_its_oxygens_on_Hf": 0.59}}, "Si_O_Si_bridges": 40, "oxygens_on_one_Si": 16, "O_O_bonds": 0}, "structure_from_the_learned_potentials": {"cell_angstrom": [10.5, 10.5, 30.0], "elements": "Si O Si O O O O Si Si Si O Si Si O O O O O Si O O O Si Si O O Si O O Si Si O Si O O O O O Si O O Si O O O O O Si Si O O O O Si Si O O O O O O Si Si O O O O Si O Si O O O Hf Hf O Hf Hf O Hf Hf O O O O O O O O O Hf Hf Hf O O O O O O O Hf Hf Hf Hf O O O O Hf O O O Hf O O Hf O O O O O Hf O O O O O Hf O O O O Hf O Hf Hf Hf Hf O O O O O Hf O Mg Th Mg Th O O O O O O O Th Th O O Mg O O Mg", "tags": "11111001000011011001110101010110000100111000010100101100000111001011101122211121121121111122211112121112121211111212221211212212111211111211122111111111111111111111", "positions_angstrom": [[6.449, 6.859, 10.076], [0.146, 8.095, 11.582], [1.574, 3.942, 11.227], [3.028, 1.18, 12.435], [7.054, 8.173, 10.763], [4.228, 0.771, 6.43], [3.615, 0.023, 8.784], [3.099, 7.641, 15.222], [8.544, 1.323, 6.546], [1.654, 8.799, 7.05], [7.317, 7.693, 6.527], [6.32, 3.353, 6.582], [4.731, 3.67, 14.687], [7.28, 0.282, 10.347], [10.498, 6.438, 8.971], [4.92, 4.482, 9.577], [6.237, 5.75, 11.338], [3.289, 8.769, 6.881], [4.272, 9.977, 7.399], [4.978, 7.143, 9.459], [0.548, 0.027, 12.637], [5.214, 5.037, 13.982], [1.027, 1.058, 6.261], [5.817, 3.156, 9.615], [3.034, 5.487, 8.447], [5.0, 2.213, 10.734], [7.544, 6.204, 7.169], [0.144, 6.141, 16.789], [8.376, 9.32, 8.41], [4.057, 2.392, 12.066], [7.371, 4.469, 11.657], [3.107, 3.1, 7.556], [0.102, 6.146, 7.391], [7.594, 2.522, 5.997], [7.888, 10.376, 6.13], [7.243, 3.491, 12.966], [9.104, 5.886, 6.862], [1.35, 9.315, 8.592], [1.489, 1.17, 11.93], [9.813, 10.395, 10.287], [8.543, 5.42, 12.16], [2.081, 4.222, 8.091], [1.308, 1.248, 7.867], [0.946, 4.78, 7.084], [2.177, 1.953, 5.483], [0.836, 2.645, 11.932], [8.712, 1.345, 8.19], [7.135, 9.616, 11.494], [7.343, 9.203, 7.13], [6.665, 4.953, 6.589], [3.15, 3.77, 11.865], [1.139, 9.95, 6.003], [4.828, 2.51, 13.489], [4.026, 5.839, 9.617], [8.544, 0.18, 9.314], [5.803, 9.532, 7.522], [6.145, 2.661, 8.06], [0.892, 7.412, 6.741], [7.179, 6.339, 8.748], [6.579, 7.658, 14.697], [1.591, 3.743, 9.606], [10.032, 9.572, 11.686], [2.012, 0.276, 8.978], [4.918, 3.121, 5.745], [0.911, 5.304, 11.688], [10.025, 1.533, 5.901], [1.702, 0.754, 10.415], [10.461, 7.173, 15.614], [7.249, 3.549, 10.318], [3.613, 2.255, 6.256], [3.162, 6.258, 10.905], [8.538, 9.604, 12.37], [2.089, 9.692, 22.668], [9.095, 8.021, 23.799], [0.356, 5.584, 22.19], [0.193, 6.236, 20.2], [9.107, 2.698, 21.56], [0.34, 0.348, 19.432], [9.104, 4.595, 22.696], [3.978, 5.876, 18.171], [5.687, 8.055, 20.096], [7.345, 6.776, 23.926], [0.565, 3.509, 17.288], [7.408, 1.19, 21.396], [5.593, 1.628, 23.373], [3.626, 6.594, 16.309], [7.272, 6.37, 20.329], [9.701, 6.471, 14.372], [1.839, 1.558, 15.353], [3.855, 3.685, 21.136], [3.836, 0.293, 23.205], [7.337, 0.292, 23.217], [5.592, 8.029, 23.792], [3.808, 1.159, 21.38], [2.07, 9.862, 18.785], [9.04, 9.836, 18.896], [5.582, 4.491, 18.279], [3.847, 9.215, 24.509], [7.355, 9.061, 20.626], [9.095, 1.625, 23.389], [2.2, 8.073, 20.057], [5.286, 9.012, 14.192], [3.665, 0.62, 19.353], [3.855, 5.587, 22.189], [3.956, 6.451, 20.202], [2.094, 1.629, 23.371], [2.615, 4.403, 18.265], [2.084, 7.122, 21.992], [2.386, 2.769, 16.838], [5.74, 7.137, 18.281], [9.287, 0.766, 14.973], [3.986, 9.144, 20.203], [2.107, 2.69, 21.569], [5.606, 4.601, 22.686], [9.025, 4.412, 18.511], [0.334, 0.291, 23.216], [5.586, 7.121, 21.986], [3.845, 6.774, 23.929], [2.017, 1.793, 19.635], [0.341, 9.211, 24.517], [3.864, 1.641, 17.597], [7.342, 5.5, 18.508], [7.334, 9.214, 24.517], [6.147, 9.675, 18.483], [2.104, 4.599, 22.687], [0.346, 6.77, 23.935], [7.347, 3.702, 21.07], [7.36, 5.585, 22.188], [0.37, 3.685, 21.09], [7.418, 6.075, 16.573], [7.434, 1.593, 17.508], [5.594, 9.694, 22.657], [7.396, 0.499, 19.416], [0.385, 8.96, 20.423], [9.253, 2.633, 17.508], [9.071, 8.052, 20.141], [5.602, 2.684, 21.549], [2.091, 8.024, 23.797], [6.353, 10.23, 15.369], [5.597, 1.708, 19.619], [0.28, 1.118, 21.391], [9.098, 7.118, 21.991], [9.089, 9.688, 22.671], [0.69, 5.273, 18.429], [1.439, 7.777, 15.119], [4.122, 5.881, 12.582], [7.605, 5.322, 14.593], [5.643, 2.568, 17.713], [7.39, 1.673, 14.678], [2.092, 6.917, 18.49], [3.781, 7.426, 13.73], [3.64, 9.17, 15.451], [8.54, 3.421, 15.678], [3.343, 3.817, 15.455], [9.644, 8.531, 16.009], [8.548, 7.294, 18.393], [7.334, 8.488, 16.869], [0.671, 10.362, 15.566], [5.908, 9.887, 12.484], [0.12, 0.974, 17.466], [1.225, 6.841, 10.347], [5.872, 3.148, 15.714], [9.161, 1.881, 19.54], [10.09, 6.415, 12.489]]}, "structure_after_r2SCAN": {"cell_angstrom": [10.5, 10.5, 30.0], "elements": "Si O Si O O O O Si Si Si O Si Si O O O O O Si O O O Si Si O O Si O O Si Si O Si O O O O O Si O O Si O O O O O Si Si O O O O Si Si O O O O O O Si Si O O O O Si O Si O O O Hf Hf O Hf Hf O Hf Hf O O O O O O O O O Hf Hf Hf O O O O O O O Hf Hf Hf Hf O O O O Hf O O O Hf O O Hf O O O O O Hf O O O O O Hf O O O O Hf O Hf Hf Hf Hf O O O O O Hf O Mg Th Mg Th O O O O O O O Th Th O O Mg O O Mg", "tags": "11111001000011011001110101010110000100111000010100101100000111001011101122211121121121111122211112121112121211111212221211212212111211111211122111111111111111111111", "positions_angstrom": [[6.422, 6.965, 10.012], [0.151, 8.182, 11.585], [1.509, 3.99, 11.175], [3.02, 1.277, 12.434], [6.964, 8.302, 10.705], [4.228, 0.771, 6.43], [3.615, 0.023, 8.784], [2.853, 8.113, 15.054], [8.544, 1.323, 6.546], [1.654, 8.799, 7.05], [7.317, 7.693, 6.527], [6.32, 3.353, 6.582], [4.527, 4.059, 14.585], [7.277, 0.376, 10.304], [10.498, 6.438, 8.971], [4.932, 4.542, 9.558], [6.215, 5.894, 11.275], [3.289, 8.769, 6.881], [4.272, 9.977, 7.399], [4.964, 7.203, 9.348], [0.504, 0.124, 12.647], [4.986, 5.407, 13.831], [1.027, 1.058, 6.261], [5.819, 3.208, 9.612], [3.034, 5.487, 8.447], [5.003, 2.298, 10.76], [7.544, 6.204, 7.169], [-0.042, 6.787, 16.732], [8.376, 9.32, 8.41], [4.009, 2.533, 12.044], [7.336, 4.638, 11.58], [3.107, 3.1, 7.556], [0.102, 6.146, 7.391], [7.594, 2.522, 5.997], [7.888, 10.376, 6.13], [7.075, 3.795, 12.947], [9.104, 5.886, 6.862], [1.35, 9.315, 8.592], [1.478, 1.233, 11.916], [9.811, 10.432, 10.288], [8.548, 5.558, 12.014], [2.081, 4.222, 8.091], [1.308, 1.248, 7.867], [0.946, 4.78, 7.084], [2.177, 1.953, 5.483], [0.78, 2.686, 11.876], [8.712, 1.345, 8.19], [7.084, 9.73, 11.455], [7.343, 9.203, 7.13], [6.665, 4.953, 6.589], [3.076, 3.843, 11.742], [1.139, 9.95, 6.003], [4.69, 2.794, 13.5], [4.032, 5.895, 9.586], [8.544, 0.18, 9.314], [5.803, 9.532, 7.522], [6.145, 2.661, 8.06], [0.892, 7.412, 6.741], [7.179, 6.339, 8.748], [6.279, 8.124, 14.57], [1.518, 3.745, 9.564], [9.997, 9.638, 11.702], [2.012, 0.276, 8.978], [4.918, 3.121, 5.745], [0.917, 5.382, 11.653], [10.025, 1.533, 5.901], [1.719, 0.729, 10.431], [10.232, 7.64, 15.433], [7.246, 3.635, 10.3], [3.613, 2.255, 6.256], [3.137, 6.417, 10.819], [8.482, 9.648, 12.34], [1.992, 10.36, 22.482], [8.998, 8.689, 23.613], [0.259, 6.252, 22.004], [0.076, 6.912, 20.017], [9.01, 3.364, 21.374], [0.263, 0.995, 19.282], [9.007, 5.263, 22.51], [3.858, 6.437, 18.006], [5.597, 8.689, 19.884], [7.249, 7.444, 23.741], [0.413, 4.199, 17.036], [7.324, 1.856, 21.215], [5.496, 2.296, 23.187], [3.449, 7.084, 16.119], [7.155, 7.027, 20.144], [9.496, 6.822, 14.255], [1.741, 1.996, 15.186], [3.761, 4.344, 20.957], [3.739, 0.961, 23.02], [7.24, 0.96, 23.031], [5.495, 8.697, 23.606], [3.705, 1.822, 21.199], [1.975, 10.482, 18.605], [8.983, 10.481, 18.704], [5.488, 5.095, 18.144], [3.75, 9.883, 24.323], [7.27, 9.721, 20.451], [8.999, 2.293, 23.203], [2.104, 8.705, 19.865], [5.024, 9.497, 14.058], [3.585, 1.232, 19.193], [3.759, 6.255, 22.003], [3.854, 7.082, 20.018], [1.998, 2.297, 23.185], [2.499, 4.965, 18.095], [1.987, 7.79, 21.806], [2.156, 3.22, 16.729], [5.6, 7.741, 18.067], [9.15, 1.209, 14.962], [3.891, 9.77, 20.042], [2.014, 3.352, 21.383], [5.509, 5.269, 22.5], [8.899, 5.011, 18.379], [0.238, 0.959, 23.03], [5.489, 7.789, 21.8], [3.748, 7.442, 23.744], [1.932, 2.433, 19.439], [0.244, 9.879, 24.331], [3.765, 2.214, 17.439], [7.238, 6.116, 18.338], [7.238, 9.882, 24.331], [6.041, 10.274, 18.33], [2.008, 5.267, 22.501], [0.249, 7.438, 23.75], [7.25, 4.367, 20.886], [7.264, 6.253, 22.002], [0.281, 4.36, 20.872], [7.345, 6.629, 16.396], [7.341, 2.152, 17.319], [5.497, 10.362, 22.471], [7.309, 1.106, 19.252], [0.3, 9.614, 20.261], [9.168, 3.264, 17.354], [8.986, 8.703, 19.948], [5.508, 3.35, 21.374], [1.994, 8.692, 23.611], [6.102, 10.699, 15.229], [5.513, 2.326, 19.458], [0.198, 1.801, 21.214], [9.001, 7.786, 21.805], [8.992, 10.356, 22.485], [0.605, 5.872, 18.289], [1.208, 8.182, 14.895], [3.906, 6.31, 12.558], [7.341, 5.785, 14.452], [5.52, 3.178, 17.59], [7.248, 2.14, 14.709], [1.996, 7.515, 18.318], [3.551, 7.913, 13.57], [3.3, 9.668, 15.286], [8.376, 3.978, 15.55], [3.137, 4.24, 15.332], [9.43, 9.022, 15.738], [8.382, 7.951, 18.222], [7.176, 9.056, 16.659], [0.566, 10.823, 15.496], [5.816, 10.116, 12.341], [0.151, 1.684, 17.33], [1.208, 6.958, 10.31], [5.726, 3.713, 15.621], [9.063, 2.507, 19.366], [10.088, 6.489, 12.452]]}, "run_times": ["melt and quench of 2 cells with the learned potential PET-MAD, 64 runs (164 atoms): 2,047 to 6,307 s each on 4 vCPUs (AMD EPYC, Intel Xeon).", "r²SCAN relaxation, 128 runs (164 atoms): 174 to 1,179 s each on 16 vCPUs (AMD EPYC, Intel Xeon).", "HSE06 single point, 4 runs (164 atoms): 700 to 747 s each on 16 vCPUs (AMD EPYC)."]}